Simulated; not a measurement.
{"material": "amorphous Ta₀.₉La₀.₁O₁.₄₆N₀.₆₃ on GaN", "family": "amorphous insulators on GaN and silicon carbide", "design": {"channel": "GaN", "host": "Ta", "guest": "La", "share": 0.1, "nitrogen": 0.3}, "what": "one periodic stack of amorphous Ta₀.₉La₀.₁O₁.₄₆N₀.₆₃ and GaN(0001), with two interfaces", "formula": "Ga120La3Ta31H18N144O55", "method": "Quenched from the melt with the learned potential PET-MAD, and partly relaxed in r²SCAN with the channel's inner planes held. The barriers use this stack's line-up, HSE06 edges for the channel, and dielectric-dependent PBE0 edges for the vibrating glass. The channel is two mirrored halves, whose backs are capped with hydrogen and face each other across a gap.", "check_against_measurements": {"summary": "Barriers for holes were compared with 18 photoemission values from three groups, mostly of simple oxides on GaN. A change of insulator within one group's values was 0.63 eV off, against 1.03 eV for predicting no change, but among the metal oxides alone it was hardly better than predicting no change. Barriers for electrons failed the same check (1.6 eV off, no better than no change), and oxynitrides, the interface's own dipole and the other properties are unchecked.", "properties": {"barrier for holes": {"bar": "missed, with an error in a change of 0.63 eV, where 0.5 was allowed and predicting no change gives 1.03", "least_change_taken_as_resolved": "0.65 eV"}}, "failed": {"barrier for electrons": "an error in a change of 1.63 eV, against a bar of 0.50 and 1.60 for predicting no change"}}, "known_limit": "Against 12 measured cases on GaN and SiC, ten of this method's conduction edges were within about 0.8 eV, as often high as low. MgO's was about 3 eV too low, and that of an oxide of Al and Ti 1.5 eV too high. So a change in the barrier for electrons between insulators was no better than predicting none.", "caveats": ["By our own rule, a cell is partly crystallised if its cations' strongest Bragg peak is over half a perfect crystal's. Glassy ones have 0.15 to 0.4 of it, and some lie between.", "The hybrid's gaps of these glasses can miss those of real films by about 2 eV either way. Silica's is 9.9 eV against a measured 8.9 (Afanas'ev and Stesmans, 2000), and MgO's barriers on GaN are 2.3 eV for holes and 0.1 for electrons, against a measured 1.2 and 2.8 (Supardan and colleagues, 2019)."], "against_photoemission": "This very pair wasn't compared. In the check's Ta₂O₅ on GaN, the insulator's conduction edge over the channel's valence edge is 0.78 eV above one group's measured value, and the barrier for holes is 0.44 eV above one group's measured value. Nitrogen moves the valence edge, and this design may miss by another amount.", "quench_ps": 13.8, "partly_crystallised": false, "strongest_bragg_peak_of_the_cations": 0.249, "barriers_ev": {"electrons": 0.754, "holes": 0.07}, "r2scan_gap_at_one_k_point_ev": 1.903, "largest_force_left_ev_angstrom": 0.116, "structure_from_learned_potential": {"lattice_angstrom": [[9.567, 5.524, 0.0], [-9.567, 5.524, 0.0], [0.0, 0.0, 46.189]], "sites_fractional": [["Ga", 0.0014, 0.4956, 0.6064], ["Ga", 0.1722, 0.8291, 0.6102], ["Ga", 0.99, 0.9883, 0.6099], ["Ga", 0.1607, 0.3268, 0.6069], ["Ga", 0.3326, 0.6643, 0.6103], ["Ga", 0.3228, 0.1599, 0.6049], ["Ga", 0.4949, 0.501, 0.6076], ["Ga", 0.6635, 0.8309, 0.6074], ["Ga", 0.4987, 0.9987, 0.605], ["Ga", 0.6618, 0.329, 0.6051], ["Ga", 0.8297, 0.6602, 0.6065], ["Ga", 0.8316, 0.164, 0.6073], ["N", 0.1679, 0.6643, 0.5941], ["N", 0.3302, 0.9979, 0.5933], ["N", 0.156, 0.1569, 0.5935], ["N", 0.3268, 0.4967, 0.594], ["N", 0.4974, 0.8298, 0.5936], ["N", 0.4933, 0.3302, 0.5937], ["N", 0.6637, 0.6633, 0.5932], ["N", 0.8308, 0.9966, 0.5938], ["N", 0.6653, 0.165, 0.5924], ["N", 0.8316, 0.4949, 0.5939], ["N", 0.002, 0.8276, 0.5954], ["N", 0.9969, 0.328, 0.5923], ["Ga", 0.1678, 0.667, 0.5518], ["Ga", 0.3324, 0.9991, 0.5509], ["Ga", 0.1642, 0.1652, 0.5512], ["Ga", 0.3322, 0.5001, 0.5517], ["Ga", 0.4995, 0.8319, 0.5513], ["Ga", 0.499, 0.3335, 0.551], ["Ga", 0.6661, 0.6664, 0.5511], ["Ga", 0.8335, 0.9998, 0.5516], ["Ga", 0.6671, 0.1664, 0.5506], ["Ga", 0.8338, 0.4997, 0.5511], ["Ga", 0.0014, 0.8334, 0.5522], ["Ga", 0.9996, 0.3325, 0.5508], ["N", 0.0, 0.5, 0.5374], ["N", 0.1667, 0.8333, 0.5374], ["N", 0.0, 0.0, 0.5374], ["N", 0.1667, 0.3333, 0.5374], ["N", 0.3333, 0.6667, 0.5374], ["N", 0.3333, 0.1667, 0.5374], ["N", 0.5, 0.5, 0.5374], ["N", 0.6667, 0.8333, 0.5374], ["N", 0.5, 0.0, 0.5374], ["N", 0.6667, 0.3333, 0.5374], ["N", 0.8333, 0.6667, 0.5374], ["N", 0.8333, 0.1667, 0.5374], ["Ga", 0.0, 0.5, 0.495], ["Ga", 0.1667, 0.8333, 0.495], ["Ga", 0.0, 0.0, 0.495], ["Ga", 0.1667, 0.3333, 0.495], ["Ga", 0.3333, 0.6667, 0.495], ["Ga", 0.3333, 0.1667, 0.495], ["Ga", 0.5, 0.5, 0.495], ["Ga", 0.6667, 0.8333, 0.495], ["Ga", 0.5, 0.0, 0.495], ["Ga", 0.6667, 0.3333, 0.495], ["Ga", 0.8333, 0.6667, 0.495], ["Ga", 0.8333, 0.1667, 0.495], ["N", 0.1667, 0.6667, 0.4811], ["N", 0.3333, 1.0, 0.4811], ["N", 0.1667, 0.1667, 0.4811], ["N", 0.3333, 0.5, 0.4811], ["N", 0.5, 0.8333, 0.4811], ["N", 0.5, 0.3333, 0.4811], ["N", 0.6667, 0.6667, 0.4811], ["N", 0.8333, 1.0, 0.4811], ["N", 0.6667, 0.1667, 0.4811], ["N", 0.8333, 0.5, 0.4811], ["N", 0.0, 0.8333, 0.4811], ["N", 1.0, 0.3333, 0.4811], ["Ga", 0.1667, 0.6667, 0.4388], ["Ga", 0.3333, 1.0, 0.4388], ["Ga", 0.1667, 0.1667, 0.4388], ["Ga", 0.3333, 0.5, 0.4388], ["Ga", 0.5, 0.8333, 0.4388], ["Ga", 0.5, 0.3333, 0.4388], ["Ga", 0.6667, 0.6667, 0.4388], ["Ga", 0.8333, 1.0, 0.4388], ["Ga", 0.6667, 0.1667, 0.4388], ["Ga", 0.8333, 0.5, 0.4388], ["Ga", 0.0, 0.8333, 0.4388], ["Ga", 1.0, 0.3333, 0.4388], ["N", 0.0, 0.5, 0.4249], ["N", 0.1667, 0.8333, 0.4249], ["N", 0.0, 0.0, 0.4249], ["N", 0.1667, 0.3333, 0.4249], ["N", 0.3333, 0.6667, 0.4249], ["N", 0.3333, 0.1667, 0.4249], ["N", 0.5, 0.5, 0.4249], ["N", 0.6667, 0.8333, 0.4249], ["N", 0.5, 0.0, 0.4249], ["N", 0.6667, 0.3333, 0.4249], ["N", 0.8333, 0.6667, 0.4249], ["N", 0.8333, 0.1667, 0.4249], ["Ga", 0.0, 0.5, 0.3825], ["Ga", 0.1667, 0.8333, 0.3825], ["Ga", 0.0, 0.0, 0.3825], ["Ga", 0.1667, 0.3333, 0.3825], ["Ga", 0.3333, 0.6667, 0.3825], ["Ga", 0.3333, 0.1667, 0.3825], ["Ga", 0.5, 0.5, 0.3825], ["Ga", 0.6667, 0.8333, 0.3825], ["Ga", 0.5, 0.0, 0.3825], ["Ga", 0.6667, 0.3333, 0.3825], ["Ga", 0.8333, 0.6667, 0.3825], ["Ga", 0.8333, 0.1667, 0.3825], ["N", 0.1667, 0.6667, 0.3687], ["N", 0.3333, 1.0, 0.3687], ["N", 0.1667, 0.1667, 0.3687], ["N", 0.3333, 0.5, 0.3687], ["N", 0.5, 0.8333, 0.3687], ["N", 0.5, 0.3333, 0.3687], ["N", 0.6667, 0.6667, 0.3687], ["N", 0.8333, 1.0, 0.3687], ["N", 0.6667, 0.1667, 0.3687], ["N", 0.8333, 0.5, 0.3687], ["N", 0.0, 0.8333, 0.3687], ["N", 1.0, 0.3333, 0.3687], ["H", 0.3333, 1.0, 0.3466], ["H", 0.1667, 0.1667, 0.3466], ["H", 0.3333, 0.5, 0.3466], ["H", 0.5, 0.8333, 0.3466], ["H", 0.6667, 0.6667, 0.3466], ["H", 0.6667, 0.1667, 0.3466], ["H", 0.8333, 0.5, 0.3466], ["H", 0.0, 0.8333, 0.3466], ["H", 1.0, 0.3333, 0.3466], ["Ga", 0.9998, 0.508, 0.9976], ["Ga", 0.1721, 0.841, 0.0002], ["Ga", 0.0024, 0.0046, 0.001], ["Ga", 0.169, 0.3381, 0.0023], ["Ga", 0.334, 0.673, 0.0016], ["Ga", 0.3326, 0.1731, 1.0], ["Ga", 0.5017, 0.504, 0.9986], ["Ga", 0.6643, 0.836, 0.9983], ["Ga", 0.4997, 0.0057, 0.0006], ["Ga", 0.6693, 0.3348, 0.9972], ["Ga", 0.833, 0.6711, 0.0004], ["Ga", 0.8321, 0.1688, 0.0072], ["N", 0.1653, 0.6703, 0.0141], ["N", 0.3338, 0.0074, 0.0143], ["N", 0.1666, 0.171, 0.0152], ["N", 0.335, 0.5046, 0.0147], ["N", 0.5023, 0.8389, 0.0148], ["N", 0.5037, 0.3377, 0.0127], ["N", 0.6676, 0.6722, 0.0131], ["N", 0.8326, 0.0008, 0.0137], ["N", 0.6671, 0.1705, 0.0149], ["N", 0.8316, 0.5027, 0.0131], ["N", 0.0011, 0.8374, 0.0138], ["N", 0.9995, 0.3395, 0.0129], ["Ga", 0.1664, 0.6671, 0.0561], ["Ga", 0.3331, 0.0008, 0.0563], ["Ga", 0.1674, 0.167, 0.0568], ["Ga", 0.3348, 0.5013, 0.0565], ["Ga", 0.5007, 0.834, 0.0564], ["Ga", 0.501, 0.3342, 0.0553], ["Ga", 0.6665, 0.6672, 0.0557], ["Ga", 0.8327, 0.9979, 0.0568], ["Ga", 0.6647, 0.1673, 0.0571], ["Ga", 0.8327, 0.4998, 0.0554], ["Ga", 0.0003, 0.8334, 0.0562], ["Ga", 0.0016, 0.3363, 0.0567], ["N", 0.0, 0.5, 0.0701], ["N", 0.1667, 0.8333, 0.0701], ["N", 0.0, 0.0, 0.0701], ["N", 0.1667, 0.3333, 0.0701], ["N", 0.3333, 0.6667, 0.0701], ["N", 0.3333, 0.1667, 0.0701], ["N", 0.5, 0.5, 0.0701], ["N", 0.6667, 0.8333, 0.0701], ["N", 0.5, 0.0, 0.0701], ["N", 0.6667, 0.3333, 0.0701], ["N", 0.8333, 0.6667, 0.0701], ["N", 0.8333, 0.1667, 0.0701], ["Ga", 0.0, 0.5, 0.1125], ["Ga", 0.1667, 0.8333, 0.1125], ["Ga", 0.0, 0.0, 0.1125], ["Ga", 0.1667, 0.3333, 0.1125], ["Ga", 0.3333, 0.6667, 0.1125], ["Ga", 0.3333, 0.1667, 0.1125], ["Ga", 0.5, 0.5, 0.1125], ["Ga", 0.6667, 0.8333, 0.1125], ["Ga", 0.5, 0.0, 0.1125], ["Ga", 0.6667, 0.3333, 0.1125], ["Ga", 0.8333, 0.6667, 0.1125], ["Ga", 0.8333, 0.1667, 0.1125], ["N", 0.1667, 0.6667, 0.1263], ["N", 0.3333, 1.0, 0.1263], ["N", 0.1667, 0.1667, 0.1263], ["N", 0.3333, 0.5, 0.1263], ["N", 0.5, 0.8333, 0.1263], ["N", 0.5, 0.3333, 0.1263], ["N", 0.6667, 0.6667, 0.1263], ["N", 0.8333, 1.0, 0.1263], ["N", 0.6667, 0.1667, 0.1263], ["N", 0.8333, 0.5, 0.1263], ["N", 0.0, 0.8333, 0.1263], ["N", 1.0, 0.3333, 0.1263], ["Ga", 0.1667, 0.6667, 0.1687], ["Ga", 0.3333, 1.0, 0.1687], ["Ga", 0.1667, 0.1667, 0.1687], ["Ga", 0.3333, 0.5, 0.1687], ["Ga", 0.5, 0.8333, 0.1687], ["Ga", 0.5, 0.3333, 0.1687], ["Ga", 0.6667, 0.6667, 0.1687], ["Ga", 0.8333, 1.0, 0.1687], ["Ga", 0.6667, 0.1667, 0.1687], ["Ga", 0.8333, 0.5, 0.1687], ["Ga", 0.0, 0.8333, 0.1687], ["Ga", 1.0, 0.3333, 0.1687], ["N", 0.0, 0.5, 0.1825], ["N", 0.1667, 0.8333, 0.1825], ["N", 0.0, 0.0, 0.1825], ["N", 0.1667, 0.3333, 0.1825], ["N", 0.3333, 0.6667, 0.1825], ["N", 0.3333, 0.1667, 0.1825], ["N", 0.5, 0.5, 0.1825], ["N", 0.6667, 0.8333, 0.1825], ["N", 0.5, 0.0, 0.1825], ["N", 0.6667, 0.3333, 0.1825], ["N", 0.8333, 0.6667, 0.1825], ["N", 0.8333, 0.1667, 0.1825], ["Ga", 0.0, 0.5, 0.2249], ["Ga", 0.1667, 0.8333, 0.2249], ["Ga", 0.0, 0.0, 0.2249], ["Ga", 0.1667, 0.3333, 0.2249], ["Ga", 0.3333, 0.6667, 0.2249], ["Ga", 0.3333, 0.1667, 0.2249], ["Ga", 0.5, 0.5, 0.2249], ["Ga", 0.6667, 0.8333, 0.2249], ["Ga", 0.5, 0.0, 0.2249], ["Ga", 0.6667, 0.3333, 0.2249], ["Ga", 0.8333, 0.6667, 0.2249], ["Ga", 0.8333, 0.1667, 0.2249], ["N", 0.1667, 0.6667, 0.2388], ["N", 0.3333, 1.0, 0.2388], ["N", 0.1667, 0.1667, 0.2388], ["N", 0.3333, 0.5, 0.2388], ["N", 0.5, 0.8333, 0.2388], ["N", 0.5, 0.3333, 0.2388], ["N", 0.6667, 0.6667, 0.2388], ["N", 0.8333, 1.0, 0.2388], ["N", 0.6667, 0.1667, 0.2388], ["N", 0.8333, 0.5, 0.2388], ["N", 0.0, 0.8333, 0.2388], ["N", 1.0, 0.3333, 0.2388], ["H", 0.3333, 1.0, 0.2609], ["H", 0.1667, 0.1667, 0.2609], ["H", 0.3333, 0.5, 0.2609], ["H", 0.5, 0.8333, 0.2609], ["H", 0.6667, 0.6667, 0.2609], ["H", 0.6667, 0.1667, 0.2609], ["H", 0.8333, 0.5, 0.2609], ["H", 0.0, 0.8333, 0.2609], ["H", 1.0, 0.3333, 0.2609], ["N", 0.1826, 0.4763, 0.6957], ["Ta", 0.8534, 0.0973, 0.8847], ["N", 0.3708, 0.6857, 0.6511], ["Ta", 0.1027, 0.1158, 0.6726], ["O", 0.5274, 0.2515, 0.6976], ["Ta", 0.1278, 0.9534, 0.7979], ["O", 0.4052, 0.1623, 0.8749], ["O", 0.0503, 0.8825, 0.8689], ["N", 0.021, 0.1874, 0.9091], ["O", 0.277, 0.5307, 0.8587], ["O", 0.8118, 0.6487, 0.6468], ["O", 0.9975, 0.1765, 0.6927], ["Ta", 0.7456, 0.8548, 0.7857], ["O", 0.5255, 0.0793, 0.8199], ["O", 0.1356, 0.0298, 0.7037], ["O", 0.789, 0.8927, 0.8873], ["Ta", 0.1647, 0.3721, 0.8833], ["Ta", 0.4616, 0.3223, 0.663], ["O", 0.9664, 0.3059, 0.8703], ["N", 0.8883, 0.7708, 0.7107], ["N", 0.3444, 0.6837, 0.9608], ["O", 0.9431, 0.8915, 0.8088], ["N", 0.4922, 0.0031, 0.9605], ["O", 0.1946, 0.7372, 0.8773], ["O", 0.3668, 0.3573, 0.6961], ["O", 0.4005, 0.186, 0.7486], ["O", 0.6574, 0.8498, 0.958], ["O", 0.2015, 0.0772, 0.9089], ["Ta", 0.0094, 0.6982, 0.9423], ["O", 0.1643, 0.8494, 0.9599], ["O", 0.2864, 0.6214, 0.7601], ["N", 0.7163, 0.8634, 0.8297], ["O", 0.9488, 0.442, 0.7507], ["O", 0.7366, 0.1276, 0.9076], ["O", 0.4397, 0.8737, 0.9053], ["Ta", 0.0303, 0.206, 0.7788], ["N", 0.6132, 0.648, 0.6947], ["O", 0.1095, 0.3383, 0.7489], ["O", 0.298, 0.1678, 0.6478], ["O", 0.6506, 0.7935, 0.7452], ["N", 0.8336, 0.3266, 0.6941], ["La", 0.8218, 0.3778, 0.9173], ["Ta", 0.3856, 0.8628, 0.673], ["O", 0.1515, 0.139, 0.7901], ["N", 0.5702, 0.0282, 0.6964], ["O", 0.6522, 0.1918, 0.7468], ["O", 0.2332, 0.2726, 0.8606], ["Ta", 0.1908, 0.0872, 0.8667], ["O", 0.1914, 0.5264, 0.909], ["Ta", 0.0997, 0.8455, 0.7209], ["Ta", 0.8604, 0.8592, 0.8506], ["Ta", 0.7254, 0.5416, 0.8119], ["O", 0.0986, 0.6689, 0.722], ["O", 0.6398, 0.4146, 0.9111], ["Ta", 0.4718, 0.36, 0.7309], ["O", 0.1808, 0.3473, 0.9618], ["O", 0.6207, 0.3051, 0.6461], ["O", 0.3137, 0.1854, 0.9602], ["La", 0.467, 0.1685, 0.9284], ["O", 0.4616, 0.6513, 0.9099], ["N", 0.82, 0.6595, 0.8461], ["N", 0.1297, 0.894, 0.7601], ["N", 0.4947, 0.5209, 0.9582], ["Ta", 0.4604, 0.7732, 0.7486], ["N", 0.9713, 0.9583, 0.6521], ["O", 0.7588, 0.109, 0.8457], ["N", 0.8243, 0.1848, 0.6477], ["O", 0.678, 0.3048, 0.9587], ["O", 0.1283, 0.2882, 0.6467], ["Ta", 0.7788, 0.3601, 0.7316], ["O", 0.4277, 0.922, 0.7522], ["Ta", 0.4606, 0.0636, 0.7244], ["O", 0.0238, 0.4774, 0.6451], ["O", 0.681, 0.2926, 0.8571], ["Ta", 0.3939, 0.5831, 0.6813], ["Ta", 0.8675, 0.3227, 0.8332], ["O", 0.9465, 0.6468, 0.9034], ["Ta", 0.4954, 0.8536, 0.9431], ["N", 0.5626, 0.8593, 0.7889], ["La", 0.6677, 0.6225, 0.9203], ["Ta", 0.0032, 0.3396, 0.6712], ["Ta", 0.3391, 0.5194, 0.9418], ["Ta", 0.6776, 0.1814, 0.669], ["O", 0.9974, 0.0623, 0.8554], ["N", 0.9897, 0.5352, 0.9574], ["N", 0.4222, 0.7394, 0.7068], ["Ta", 0.1461, 0.1743, 0.937], ["O", 0.6846, 0.8262, 0.647], ["O", 0.4692, 0.5077, 0.7475], ["N", 0.8671, 0.0357, 0.7712], ["O", 0.0157, 0.0425, 0.962], ["O", 0.8485, 0.6943, 0.9591], ["O", 0.5131, 0.0132, 0.645], ["Ta", 0.3382, 0.6961, 0.8826], ["Ta", 0.1369, 0.5194, 0.7332], ["O", 0.2902, 0.3595, 0.9131], ["O", 0.5394, 0.3871, 0.8212], ["Ta", 0.5846, 0.9377, 0.826], ["O", 0.4478, 0.8059, 0.85], ["N", 0.7366, 0.6615, 0.7811], ["Ta", 0.5098, 0.2183, 0.8403], ["N", 0.2962, 0.9242, 0.7032], ["N", 0.98, 0.2973, 0.8079], ["N", 0.4714, 0.4839, 0.6483], ["O", 0.2686, 0.0646, 0.8302], ["O", 0.97, 0.5099, 0.8499], ["Ta", 0.71, 0.6613, 0.7302], ["O", 0.7997, 0.4233, 0.806], ["Ta", 0.7908, 0.7726, 0.6694], ["O", 0.2366, 0.8372, 0.6478], ["O", 0.1059, 0.7849, 0.8211], ["N", 0.6806, 0.4658, 0.7335], ["Ta", 0.0281, 0.6977, 0.8565]]}, "structure_after_r2scan": {"lattice_angstrom": [[9.567, 5.524, 0.0], [-9.567, 5.524, 0.0], [0.0, 0.0, 46.189]], "sites_fractional": [["Ga", 0.0028, 0.4948, 0.6069], ["Ga", 0.1737, 0.8292, 0.6101], ["Ga", 0.9919, 0.9882, 0.6097], ["Ga", 0.1611, 0.3259, 0.6069], ["Ga", 0.3337, 0.664, 0.6108], ["Ga", 0.3245, 0.1602, 0.6049], ["Ga", 0.4959, 0.5005, 0.6077], ["Ga", 0.6657, 0.8303, 0.6079], ["Ga", 0.5, 0.9987, 0.6053], ["Ga", 0.6626, 0.3286, 0.6051], ["Ga", 0.8313, 0.6603, 0.6064], ["Ga", 0.8324, 0.1641, 0.6077], ["N", 0.1689, 0.6638, 0.5943], ["N", 0.3318, 0.9982, 0.5933], ["N", 0.1575, 0.1569, 0.5934], ["N", 0.3275, 0.4964, 0.5942], ["N", 0.499, 0.8296, 0.594], ["N", 0.4944, 0.33, 0.5934], ["N", 0.6651, 0.663, 0.5932], ["N", 0.8321, 0.9965, 0.594], ["N", 0.6661, 0.1648, 0.5923], ["N", 0.8331, 0.4944, 0.594], ["N", 0.0034, 0.8274, 0.5951], ["N", 0.9979, 0.3277, 0.5923], ["Ga", 0.1679, 0.6668, 0.5521], ["Ga", 0.3326, 0.9992, 0.5511], ["Ga", 0.1643, 0.1652, 0.5512], ["Ga", 0.3321, 0.5002, 0.5519], ["Ga", 0.4997, 0.8318, 0.5517], ["Ga", 0.4991, 0.3335, 0.551], ["Ga", 0.6662, 0.6665, 0.5513], ["Ga", 0.8335, 0.9998, 0.5518], ["Ga", 0.6672, 0.1663, 0.5507], ["Ga", 0.8341, 0.4996, 0.5512], ["Ga", 0.0016, 0.8334, 0.5522], ["Ga", 0.9996, 0.3325, 0.551], ["N", 0.0, 0.5, 0.5374], ["N", 0.1667, 0.8333, 0.5374], ["N", 0.0, 0.0, 0.5374], ["N", 0.1667, 0.3333, 0.5374], ["N", 0.3333, 0.6667, 0.5374], ["N", 0.3333, 0.1667, 0.5374], ["N", 0.5, 0.5, 0.5374], ["N", 0.6667, 0.8333, 0.5374], ["N", 0.5, 0.0, 0.5374], ["N", 0.6667, 0.3333, 0.5374], ["N", 0.8333, 0.6667, 0.5374], ["N", 0.8333, 0.1667, 0.5374], ["Ga", 0.0, 0.5, 0.495], ["Ga", 0.1667, 0.8333, 0.495], ["Ga", 0.0, 0.0, 0.495], ["Ga", 0.1667, 0.3333, 0.495], ["Ga", 0.3333, 0.6667, 0.495], ["Ga", 0.3333, 0.1667, 0.495], ["Ga", 0.5, 0.5, 0.495], ["Ga", 0.6667, 0.8333, 0.495], ["Ga", 0.5, 0.0, 0.495], ["Ga", 0.6667, 0.3333, 0.495], ["Ga", 0.8333, 0.6667, 0.495], ["Ga", 0.8333, 0.1667, 0.495], ["N", 0.1667, 0.6667, 0.4811], ["N", 0.3333, 1.0, 0.4811], ["N", 0.1667, 0.1667, 0.4811], ["N", 0.3333, 0.5, 0.4811], ["N", 0.5, 0.8333, 0.4811], ["N", 0.5, 0.3333, 0.4811], ["N", 0.6667, 0.6667, 0.4811], ["N", 0.8333, 1.0, 0.4811], ["N", 0.6667, 0.1667, 0.4811], ["N", 0.8333, 0.5, 0.4811], ["N", 0.0, 0.8333, 0.4811], ["N", 1.0, 0.3333, 0.4811], ["Ga", 0.1667, 0.6667, 0.4388], ["Ga", 0.3333, 1.0, 0.4388], ["Ga", 0.1667, 0.1667, 0.4388], ["Ga", 0.3333, 0.5, 0.4388], ["Ga", 0.5, 0.8333, 0.4388], ["Ga", 0.5, 0.3333, 0.4388], ["Ga", 0.6667, 0.6667, 0.4388], ["Ga", 0.8333, 1.0, 0.4388], ["Ga", 0.6667, 0.1667, 0.4388], ["Ga", 0.8333, 0.5, 0.4388], ["Ga", 0.0, 0.8333, 0.4388], ["Ga", 1.0, 0.3333, 0.4388], ["N", 0.0, 0.5, 0.4249], ["N", 0.1667, 0.8333, 0.4249], ["N", 0.0, 0.0, 0.4249], ["N", 0.1667, 0.3333, 0.4249], ["N", 0.3333, 0.6667, 0.4249], ["N", 0.3333, 0.1667, 0.4249], ["N", 0.5, 0.5, 0.4249], ["N", 0.6667, 0.8333, 0.4249], ["N", 0.5, 0.0, 0.4249], ["N", 0.6667, 0.3333, 0.4249], ["N", 0.8333, 0.6667, 0.4249], ["N", 0.8333, 0.1667, 0.4249], ["Ga", 0.0, 0.5, 0.3825], ["Ga", 0.1667, 0.8333, 0.3825], ["Ga", 0.0, 0.0, 0.3825], ["Ga", 0.1667, 0.3333, 0.3825], ["Ga", 0.3333, 0.6667, 0.3825], ["Ga", 0.3333, 0.1667, 0.3825], ["Ga", 0.5, 0.5, 0.3825], ["Ga", 0.6667, 0.8333, 0.3825], ["Ga", 0.5, 0.0, 0.3825], ["Ga", 0.6667, 0.3333, 0.3825], ["Ga", 0.8333, 0.6667, 0.3825], ["Ga", 0.8333, 0.1667, 0.3825], ["N", 0.1667, 0.6667, 0.3687], ["N", 0.3333, 1.0, 0.3687], ["N", 0.1667, 0.1667, 0.3687], ["N", 0.3333, 0.5, 0.3687], ["N", 0.5, 0.8333, 0.3687], ["N", 0.5, 0.3333, 0.3687], ["N", 0.6667, 0.6667, 0.3687], ["N", 0.8333, 1.0, 0.3687], ["N", 0.6667, 0.1667, 0.3687], ["N", 0.8333, 0.5, 0.3687], ["N", 0.0, 0.8333, 0.3687], ["N", 1.0, 0.3333, 0.3687], ["H", 0.3333, 1.0, 0.3466], ["H", 0.1667, 0.1667, 0.3466], ["H", 0.3333, 0.5, 0.3466], ["H", 0.5, 0.8333, 0.3466], ["H", 0.6667, 0.6667, 0.3466], ["H", 0.6667, 0.1667, 0.3466], ["H", 0.8333, 0.5, 0.3466], ["H", 0.0, 0.8333, 0.3466], ["H", 1.0, 0.3333, 0.3466], ["Ga", 0.0016, 0.5084, 0.9973], ["Ga", 0.1731, 0.8411, 0.0003], ["Ga", 0.0042, 0.0053, 0.0006], ["Ga", 0.1709, 0.3385, 0.0019], ["Ga", 0.3356, 0.673, 0.0007], ["Ga", 0.3342, 0.1733, 0.0], ["Ga", 0.5047, 0.5044, 0.9982], ["Ga", 0.667, 0.8368, 0.9985], ["Ga", 0.5009, 0.0056, 0.0001], ["Ga", 0.6721, 0.3352, 0.997], ["Ga", 0.8353, 0.6717, 1.0], ["Ga", 0.8332, 0.1694, 0.0065], ["N", 0.1675, 0.6708, 0.0139], ["N", 0.3352, 0.0075, 0.0143], ["N", 0.1682, 0.1717, 0.015], ["N", 0.3373, 0.5049, 0.0143], ["N", 0.5038, 0.839, 0.0145], ["N", 0.5058, 0.3378, 0.0126], ["N", 0.6701, 0.6727, 0.0131], ["N", 0.8348, 0.0022, 0.0136], ["N", 0.6682, 0.1704, 0.0148], ["N", 0.8339, 0.5036, 0.013], ["N", 0.0025, 0.8382, 0.0137], ["N", 0.0014, 0.3397, 0.0128], ["Ga", 0.1668, 0.6671, 0.0559], ["Ga", 0.3333, 0.0009, 0.0562], ["Ga", 0.1675, 0.1671, 0.0567], ["Ga", 0.3351, 0.5014, 0.0562], ["Ga", 0.5006, 0.834, 0.0561], ["Ga", 0.5013, 0.3343, 0.0551], ["Ga", 0.6668, 0.6671, 0.0556], ["Ga", 0.833, 0.9982, 0.0566], ["Ga", 0.6648, 0.1672, 0.0569], ["Ga", 0.8329, 0.5, 0.0553], ["Ga", 0.0003, 0.8334, 0.056], ["Ga", 0.0017, 0.3363, 0.0565], ["N", 0.0, 0.5, 0.0701], ["N", 0.1667, 0.8333, 0.0701], ["N", 0.0, 0.0, 0.0701], ["N", 0.1667, 0.3333, 0.0701], ["N", 0.3333, 0.6667, 0.0701], ["N", 0.3333, 0.1667, 0.0701], ["N", 0.5, 0.5, 0.0701], ["N", 0.6667, 0.8333, 0.0701], ["N", 0.5, 0.0, 0.0701], ["N", 0.6667, 0.3333, 0.0701], ["N", 0.8333, 0.6667, 0.0701], ["N", 0.8333, 0.1667, 0.0701], ["Ga", 0.0, 0.5, 0.1125], ["Ga", 0.1667, 0.8333, 0.1125], ["Ga", 0.0, 0.0, 0.1125], ["Ga", 0.1667, 0.3333, 0.1125], ["Ga", 0.3333, 0.6667, 0.1125], ["Ga", 0.3333, 0.1667, 0.1125], ["Ga", 0.5, 0.5, 0.1125], ["Ga", 0.6667, 0.8333, 0.1125], ["Ga", 0.5, 0.0, 0.1125], ["Ga", 0.6667, 0.3333, 0.1125], ["Ga", 0.8333, 0.6667, 0.1125], ["Ga", 0.8333, 0.1667, 0.1125], ["N", 0.1667, 0.6667, 0.1263], ["N", 0.3333, 1.0, 0.1263], ["N", 0.1667, 0.1667, 0.1263], ["N", 0.3333, 0.5, 0.1263], ["N", 0.5, 0.8333, 0.1263], ["N", 0.5, 0.3333, 0.1263], ["N", 0.6667, 0.6667, 0.1263], ["N", 0.8333, 1.0, 0.1263], ["N", 0.6667, 0.1667, 0.1263], ["N", 0.8333, 0.5, 0.1263], ["N", 0.0, 0.8333, 0.1263], ["N", 1.0, 0.3333, 0.1263], ["Ga", 0.1667, 0.6667, 0.1687], ["Ga", 0.3333, 1.0, 0.1687], ["Ga", 0.1667, 0.1667, 0.1687], ["Ga", 0.3333, 0.5, 0.1687], ["Ga", 0.5, 0.8333, 0.1687], ["Ga", 0.5, 0.3333, 0.1687], ["Ga", 0.6667, 0.6667, 0.1687], ["Ga", 0.8333, 1.0, 0.1687], ["Ga", 0.6667, 0.1667, 0.1687], ["Ga", 0.8333, 0.5, 0.1687], ["Ga", 0.0, 0.8333, 0.1687], ["Ga", 1.0, 0.3333, 0.1687], ["N", 0.0, 0.5, 0.1825], ["N", 0.1667, 0.8333, 0.1825], ["N", 0.0, 0.0, 0.1825], ["N", 0.1667, 0.3333, 0.1825], ["N", 0.3333, 0.6667, 0.1825], ["N", 0.3333, 0.1667, 0.1825], ["N", 0.5, 0.5, 0.1825], ["N", 0.6667, 0.8333, 0.1825], ["N", 0.5, 0.0, 0.1825], ["N", 0.6667, 0.3333, 0.1825], ["N", 0.8333, 0.6667, 0.1825], ["N", 0.8333, 0.1667, 0.1825], ["Ga", 0.0, 0.5, 0.2249], ["Ga", 0.1667, 0.8333, 0.2249], ["Ga", 0.0, 0.0, 0.2249], ["Ga", 0.1667, 0.3333, 0.2249], ["Ga", 0.3333, 0.6667, 0.2249], ["Ga", 0.3333, 0.1667, 0.2249], ["Ga", 0.5, 0.5, 0.2249], ["Ga", 0.6667, 0.8333, 0.2249], ["Ga", 0.5, 0.0, 0.2249], ["Ga", 0.6667, 0.3333, 0.2249], ["Ga", 0.8333, 0.6667, 0.2249], ["Ga", 0.8333, 0.1667, 0.2249], ["N", 0.1667, 0.6667, 0.2388], ["N", 0.3333, 1.0, 0.2388], ["N", 0.1667, 0.1667, 0.2388], ["N", 0.3333, 0.5, 0.2388], ["N", 0.5, 0.8333, 0.2388], ["N", 0.5, 0.3333, 0.2388], ["N", 0.6667, 0.6667, 0.2388], ["N", 0.8333, 1.0, 0.2388], ["N", 0.6667, 0.1667, 0.2388], ["N", 0.8333, 0.5, 0.2388], ["N", 0.0, 0.8333, 0.2388], ["N", 1.0, 0.3333, 0.2388], ["H", 0.3333, 1.0, 0.2609], ["H", 0.1667, 0.1667, 0.2609], ["H", 0.3333, 0.5, 0.2609], ["H", 0.5, 0.8333, 0.2609], ["H", 0.6667, 0.6667, 0.2609], ["H", 0.6667, 0.1667, 0.2609], ["H", 0.8333, 0.5, 0.2609], ["H", 0.0, 0.8333, 0.2609], ["H", 1.0, 0.3333, 0.2609], ["N", 0.1858, 0.4724, 0.6953], ["Ta", 0.8579, 0.0947, 0.8847], ["N", 0.3735, 0.6854, 0.6517], ["Ta", 0.1065, 0.1138, 0.6722], ["O", 0.5293, 0.246, 0.6972], ["Ta", 0.1406, 0.9569, 0.7978], ["O", 0.4166, 0.1645, 0.8751], ["O", 0.0645, 0.8846, 0.8675], ["N", 0.0261, 0.1878, 0.9091], ["O", 0.285, 0.5276, 0.858], ["O", 0.8164, 0.6477, 0.6465], ["O", 0.9997, 0.1735, 0.6922], ["Ta", 0.7621, 0.857, 0.7847], ["O", 0.5373, 0.0794, 0.82], ["O", 0.1414, 0.0284, 0.7031], ["O", 0.7936, 0.8893, 0.8867], ["Ta", 0.1698, 0.3708, 0.8827], ["Ta", 0.4641, 0.3222, 0.6634], ["O", 0.9711, 0.3047, 0.8703], ["N", 0.8975, 0.7704, 0.71], ["N", 0.3507, 0.6827, 0.9599], ["O", 0.9545, 0.8911, 0.8083], ["N", 0.4942, 0.0023, 0.9599], ["O", 0.2073, 0.7397, 0.8765], ["O", 0.375, 0.3596, 0.6966], ["O", 0.4148, 0.1867, 0.7495], ["O", 0.6626, 0.8495, 0.9583], ["O", 0.2096, 0.0794, 0.909], ["Ta", 0.0156, 0.6963, 0.9419], ["O", 0.1668, 0.8467, 0.9602], ["O", 0.2976, 0.62, 0.7623], ["N", 0.7316, 0.8666, 0.8283], ["O", 0.9672, 0.4452, 0.7509], ["O", 0.7425, 0.1255, 0.908], ["O", 0.4527, 0.8692, 0.9046], ["Ta", 0.0428, 0.206, 0.778], ["N", 0.6234, 0.6461, 0.6952], ["O", 0.1249, 0.3405, 0.7487], ["O", 0.3008, 0.1689, 0.6473], ["O", 0.66, 0.7906, 0.7453], ["N", 0.8376, 0.3245, 0.6945], ["La", 0.8322, 0.3768, 0.9164], ["Ta", 0.3901, 0.8637, 0.6727], ["O", 0.1641, 0.1426, 0.7904], ["N", 0.5752, 0.0255, 0.6966], ["O", 0.6672, 0.1895, 0.7467], ["O", 0.2401, 0.2715, 0.8602], ["Ta", 0.2026, 0.0887, 0.8669], ["O", 0.1985, 0.5264, 0.9081], ["Ta", 0.109, 0.8461, 0.7208], ["Ta", 0.8713, 0.8601, 0.8504], ["Ta", 0.7361, 0.5418, 0.8116], ["O", 0.1112, 0.6718, 0.7222], ["O", 0.6506, 0.4155, 0.91], ["Ta", 0.4832, 0.3589, 0.7311], ["O", 0.1856, 0.3483, 0.9614], ["O", 0.6218, 0.3049, 0.6456], ["O", 0.3177, 0.1853, 0.9604], ["La", 0.475, 0.1778, 0.9284], ["O", 0.4681, 0.6435, 0.9089], ["N", 0.8347, 0.6603, 0.8454], ["N", 0.1398, 0.898, 0.7598], ["N", 0.5021, 0.5174, 0.9576], ["Ta", 0.4707, 0.771, 0.7502], ["N", 0.9767, 0.9554, 0.6515], ["O", 0.7666, 0.1074, 0.8462], ["N", 0.8229, 0.1834, 0.6478], ["O", 0.685, 0.3044, 0.9587], ["O", 0.1275, 0.2842, 0.6464], ["Ta", 0.7936, 0.3601, 0.7329], ["O", 0.433, 0.917, 0.7523], ["Ta", 0.4683, 0.0616, 0.7253], ["O", 0.0278, 0.4753, 0.6454], ["O", 0.6924, 0.2946, 0.8563], ["Ta", 0.3983, 0.5832, 0.6821], ["Ta", 0.8768, 0.3238, 0.8327], ["O", 0.9541, 0.6448, 0.903], ["Ta", 0.5023, 0.855, 0.9431], ["N", 0.5767, 0.8624, 0.7884], ["La", 0.6786, 0.6255, 0.9192], ["Ta", 0.0063, 0.3386, 0.6721], ["Ta", 0.3482, 0.519, 0.9412], ["Ta", 0.6792, 0.1824, 0.6697], ["O", 0.0058, 0.0613, 0.856], ["N", 0.9938, 0.5322, 0.9569], ["N", 0.4246, 0.7341, 0.708], ["Ta", 0.1505, 0.1749, 0.937], ["O", 0.6883, 0.8222, 0.6472], ["O", 0.4804, 0.5047, 0.7482], ["N", 0.8835, 0.0338, 0.7688], ["O", 0.019, 0.041, 0.9616], ["O", 0.8541, 0.692, 0.9588], ["O", 0.5152, 0.0153, 0.6451], ["Ta", 0.3473, 0.694, 0.8816], ["Ta", 0.154, 0.5244, 0.7338], ["O", 0.2945, 0.3573, 0.9128], ["O", 0.5504, 0.3878, 0.8209], ["Ta", 0.597, 0.9385, 0.8257], ["O", 0.4597, 0.8022, 0.849], ["N", 0.7505, 0.6619, 0.7801], ["Ta", 0.518, 0.2179, 0.8398], ["N", 0.3049, 0.9266, 0.7033], ["N", 0.9822, 0.2891, 0.8073], ["N", 0.4739, 0.4833, 0.6482], ["O", 0.2831, 0.069, 0.83], ["O", 0.9908, 0.5131, 0.8476], ["Ta", 0.7228, 0.6594, 0.7305], ["O", 0.8104, 0.4249, 0.8046], ["Ta", 0.7967, 0.7708, 0.6695], ["O", 0.241, 0.8378, 0.6474], ["O", 0.1198, 0.7866, 0.8201], ["N", 0.6917, 0.4622, 0.7326], ["Ta", 0.0408, 0.6985, 0.8551]]}, "definitions": "The barrier for holes is the channel's valence edge less the insulator's, and that for electrons is the insulator's conduction edge less the channel's. By our own rule, the glass's valence edge passes over one filled level for every 20 anions, which in oxides usually puts it 0.2 to 0.7 eV under the highest, and with nitrogen can put it further. Its conduction edge passes over up to as many empty levels that are spread over fewer than ten atoms.", "run_times": ["r²SCAN and HSE06 on the channel's crystal (4 atoms): 11 s on 16 vCPUs (Intel Xeon).", "melt, quench and vibrations of the glass with PET-MAD, 6 runs (99 atoms): 2,237 to 3,232 s each on 4 vCPUs (AMD EPYC).", "r²SCAN relaxation of the glass in the DFT code, 6 runs (99 atoms): 227 to 2,453 s each on 16 vCPUs (AMD EPYC, Intel Xeon).", "levels of the glass in the DFT code, once with HSE06 and twice with dielectric-dependent PBE0, 6 runs (99 atoms): 303 to 425 s each on 16 vCPUs (Intel Xeon).", "melt and quench of the insulator on the channel with PET-MAD, 10 runs (281 atoms): 1,267 to 1,944 s each on 16 vCPUs (AMD EPYC).", "r²SCAN relaxation of the stack in the DFT code, 10 runs (371 atoms): 346 to 812 s each on 16 vCPUs (AMD EPYC, Intel Xeon)."]}